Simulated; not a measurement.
{"formula": "Ba4Hf3O10", "space_group": "I4/mmm", "property": "point defect", "of": {"defect": "O vacancy", "site": ["O", "4e", 0, 0, 0.0693]}, "method": {"name": "HSE06 supercell at one k-point, with the atoms held where r²SCAN left them after a search in PBEsol, and corrected for its size", "program": "VASP 6.6.1, with our DFT code for the band gap and the permittivities, and pydefect 0.10.1 for the correction", "known_error": "Seven anion vacancies' levels were 0.5 eV from measured ones on average."}, "notes": ["The remaining notes are on the crystal's structure and ground state.", "The gap in r²SCAN is typically 20 to 30% too narrow, by our tests."], "caution": "Some of these results are doubtful; see the notes after them.", "structure": {"cell": {"a": 4.175, "c": 30.163}, "sites": [["Ba", "4e", 0, 0, 0.2963], ["Ba", "4e", 0, 0, 0.4312], ["Hf", "2a", 0, 0, 0], ["Hf", "4e", 0, 0, 0.1394], ["O", "4c", 0, 0.5, 0], ["O", "4e", 0, 0, 0.0693], ["O", "4e", 0, 0, 0.2082], ["O", "8g", 0, 0.5, 0.1386]], "relaxed_in": "r²SCAN", "starting_structure": "a calculated one from the Alexandria database"}, "values": {"host_band_gap_eV": 5.19, "stable_charges": [2, 1, 0], "further_charges_may_be_stable": true, "transition_levels": [{"charges": "+2/+1", "above_valence_band_eV": 3.35, "below_conduction_band_eV": 1.84}, {"charges": "+1/0", "above_valence_band_eV": 4.28, "below_conduction_band_eV": 0.91}]}, "ground_state": {"method": "r²SCAN", "program": "our DFT code", "energy_above_hull_meV_per_atom": 0, "magnetic_order": "none"}, "notes_on_the_results": {"notes": ["Charges from +2 to 0 were calculated, in a supercell of 85 atoms whose images lie 9.3 Å apart. There, at one mean-value k-point, away from Γ, VASP relaxed eight defect structures with PBEsol, and then, with r²SCAN, the best at each charge that the defect held. A relaxation stops, often at its first step in the second functional, once it is predicted to gain under 4 meV more in the first or 8 meV in the second, and that gain is counted. One that runs out of steps may have up to 50 meV left. The size correction (after Kumagai and Oba) uses a static permittivity of 24 to 35 by axis. Of three sites it is on the one that is lowest at a charge of +2, by 0.07 and 0.22 eV in PBEsol. Its other charges were started only there, and on another site its levels may differ. Of the four sites that O has, only three were calculated.", "VASP then ran HSE06 on three of the defect's structures and on the perfect cell, with the atoms held. Those are the states that were stable in r²SCAN or might become so, and the hybrid hasn't tested any other charge. The valence-band top is the perfect cell's highest level, moved by r²SCAN's step from its k-point to the true top, and the gap of 5.2 eV is HSE06's by our DFT code. These values leave out spin–orbit coupling, which narrows the ground state's gap by 0.04 eV.", "As the Fermi level rises through the gap, the defect's charge goes from +2 to +1, then 0. (+2/+1) lies 3.35 eV above the valence-band top and 1.84 eV below the conduction-band bottom. (+1/0) lies 4.28 eV above the valence-band top and 0.91 eV below the conduction-band bottom. No negative state was found to be stable in the gap.", "Counting from the valence-band top, the study from r²SCAN's energies, in the same gap, has (+2/+1) at 3.33 eV; (+1/0) at 4.31 eV.", "At a charge of +2, its 2 nearest Hf (at first 2.09 to 2.11 Å away) move about 0.2 Å outwards. At a charge of +1, with one unpaired electron and 47% of the atoms' spin on two Hf, its 2 nearest Hf (at first 2.09 to 2.11 Å away) move about 0.1 Å outwards. At a charge of 0, its 2 nearest Hf (at first 2.09 to 2.11 Å away) move about 0.05 Å outwards.", "No run was made at a negative charge, since the search stops where PBEsol shows no level of the defect's own for more electrons, so such a state isn't ruled out.", "HSE06 often makes so wide a gap too narrow, by a few tenths of an eV or, in the widest, by over 2 eV, so levels may lie further from one edge or both than is given, and one just inside the true gap may be missed."]}, "run_times": {"this_property": ["Our DFT code, r²SCAN single point (17 atoms, 49 k-points): 12 s on 4 vCPUs (AMD EPYC).", "Our DFT code, HSE06 single point with band energies (17 atoms, 25 k-points, bands at 3 k-points): 51 s on 16 vCPUs (AMD EPYC).", "Our DFT code, r²SCAN single point with band energies (17 atoms, 81 k-points, bands at 4 k-points): 15 s on 4 vCPUs (AMD EPYC).", "Our DFT code, r²SCAN DFPT Γ-point phonons, permittivity and Born charges with their ground state (17 atoms, 49 k-points, further k-points of its own for the field's response): 48 s on 16 vCPUs (AMD EPYC).", "pydefect, finite-size charge corrections, 9 runs: 2 to 3 s each on 4 vCPUs (AMD EPYC), summing to 26 s.", "Its runs, timed or not, include those on the perfect crystal, and the semilocal search for the defect's structures."]}}